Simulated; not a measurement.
{"formula": "Cs3Y2NpTe6", "space_group": "C2/m", "property": "altermagnetism and spin splitting", "method": {"name": "r²SCAN+rVV10", "program": "dft", "known_error": "Its classing of a given order agreed with a second analysis for all 137 antiferromagnets in our tests, so it is as sure as the calculated order and structure."}, "notes": ["These values belong to the calculated collinear order, which may well not be the real one, and another order would have others.", "The values leave out spin–orbit coupling.", "The remaining notes are on the crystal's structure and ground state.", "A partly filled 5f shell has several states in r²SCAN, and a calculation can end in one that is up to 0.1 eV per atom above the lowest, with another gap and another ranking of the magnetic orders.", "The moments on neptunium are the spins alone, without the orbital moment, which opposes the spin and is usually as large or larger. The real moments on neptunium, and their order, may be quite different, or they may vanish.", "With moments on an open 5f shell, the gap in r²SCAN+rVV10 was typically one to two thirds of HSE06's in our tests, both without spin–orbit coupling, which may narrow them.", "With spin–orbit coupling a gap in r²SCAN+rVV10 is usually too narrow, so it needn't be nearer the real one than the gap without.", "r²SCAN+rVV10 can choose the wrong magnetic order, or give one to a crystal that really has none."], "caution": "The crystal's structure or ground state is in some doubt; see the notes after the results.", "values": {"is_altermagnet": false, "largest_spin_moment_within_a_sphere_μB": 3.85}, "structure": {"cell": {"a": 7.866, "b": 13.647, "c": 9.243, "beta": 106.56}, "sites": [["Cs", "2a", 0, 0, 0], ["Cs", "4g", 0, 0.3354, 0], ["Y", "4h", 0, 0.167, 0.5], ["Np", "2d", 0, 0.5, 0.5], ["Te", "4i", 0.2246, 0, 0.6923], ["Te", "8j", 0.234, 0.3301, 0.6931]], "relaxed_in": "r²SCAN+rVV10", "starting_structure": "a calculated one from the Alexandria database"}, "ground_state": {"method": "r²SCAN+rVV10", "program": "dft", "energy_above_hull_meV_per_atom": 3, "magnetic_order": "antiferromagnetic", "kind_of_order_is_decided_in_this_method": false}, "notes_on_the_results": {"notes": ["In the calculated order, spins are opposed in 2/3 of the Np–Np pairs at 7.87 Å and in none at 9.24 Å. The real crystal's pattern can be another.", "It isn't an altermagnet, since a translation takes one spin's atoms to the other's, which makes the two spins' bands the same at every k-point. None of the orders that were searched is one.", "The remaining notes are on the crystal's structure and ground state.", "The ground state's band edges weren't searched for again with spin–orbit coupling, so its gap with that may be too wide.", "Its orders lie further apart than couplings of spins could put them, mostly by their fillings of the 5f orbitals, so the order is in doubt."]}}